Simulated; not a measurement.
{"step": "Al(N(CH3)2)3Cl* → Al(N(CH3)2)3* + Cl*", "face": "NiAl(100)", "about": "Part of a network of reactions for the thermal atomic layer deposition of NiAl on itself. The slab was cut from the crystal at rev-vdW-DF2's lattice (a = 2.881 Å), and is 8.6 Å thick, with its lowest 57% of atoms held and Al outermost. In rev-vdW-DF2 its surface energy is 26% above that of the lowest face that was tried, (110), at chemical potentials midway between those of the film's equilibria with its two neighbouring solids. In rev-vdW-DF2's tests of this slab with Cl, CO and an adatom, a finer k-mesh than the energies' moved an energy of adsorption by up to 0.02 eV (1.4%), a wider cell (where the site was the same) by 0.007 eV (0.4%), and more held layers by 0.03 eV (1.9%), where the percentages are of those energies' mean size.", "method": "Plane-wave PAW DFT in our DFT code. rev-vdW-DF2 made the structures and vibrations, from starts that learned potentials proposed, and r²SCAN+rVV10, optB88-vdW and RPBE are single points on those structures. optB88-vdW is close kin to rev-vdW-DF2, so their agreement shows little, and RPBE has no dispersion, so it binds large fragments too weakly. A star marks what is adsorbed. Each fragment is alone in its cell on a clean face, where a film that grows is crowded and rough. Energies are electronic, with no zero-point energy unless they say so. The slab is Al72Ni54, with its lowest 72 atoms held, in a cell of 1.49 nm² by 27.5 Å, with a dipole correction. Its k-mesh is 2×2 shifted for structures and 3×3 shifted for energies, which are extrapolated from a Gaussian smearing of 0.2 eV. Each energy had a search for lower electronic states. rev-vdW-DF2's also tested for a magnet, and the other methods have spin only where it found one. Wavenumbers are with the slab held still, so by the reduced mass the stretch of a bond to one of its atoms is too low, by up to about half where that atom is much the lighter. Reactants and products are each at their lowest found, and apart, from runs that aren't among those timed here. For a metal complex that any cycle doses, a whole silane, H2, O2, O3 and N2O, that is only among the forms in which it lands from the gas. Atoms count as bonded within 1.22 times the sum of their covalent radii plus 0.1 Å, and hollows of different stacking aren't told apart.", "search": "The learned potential PET-MAD began 18 scans and 40 guesses with the bonds half made, and refined the lowest, which it also tried at 24 other places. Another learned potential climbed from 32 copies of the lowest tops. DFT tried 3 of the lowest paths, and a lower one may exist. Moves between sites and conformers are taken to be faster than the step. One calculator jumped between all these structures, which is the likely cause of any warning on its trajectory's energy.", "known_errors": ["Against 15 barriers of small molecules on Ru, Rh, Ir and NiAl, derived from measurements (three are those of functionals that match molecular beams, one of them RPBE), the mean absolute error was 0.41 eV (46% of the mean size) in rev-vdW-DF2, 0.50 (55%) in r²SCAN+rVV10, 0.35 (39%) in optB88-vdW and 0.16 (18%) in RPBE. On average rev-vdW-DF2 put the 7 from the gas 0.56 eV (77%) too low, the 5 splittings on the surface 0.29 eV (31%) too low and the 3 recombinations 0.28 eV (22%) too high. In rev-vdW-DF2, 29 differences between them of over 0.2 eV (0.87 on average) were 58% off, and 86% had the right sign. So rev-vdW-DF2 missed our pass mark (0.2 eV and 25%, with differences under 50% off and 85% right in sign). RPBE met it. Trends between faces are barely tested. No measured case had a halogen, a precursor or a large ligand, or was on Mo or a silicide.", "In all 26 whole reactions that were checked against tabulated enthalpies (of metal halides, carbonyls and RuO₄), all four methods put the way from the gaseous precursor to the film too far uphill, by a mean 1.6 to 1.9 eV a molecule (47% to 57% of the mean size). Their spread doesn't show this error, and how it's shared among the steps is unknown.", "A random 162 steps were searched again on PET-MAD alone, about three times as hard and from another seed. In rev-vdW-DF2 its top was over 0.1 eV lower (about 14% of a typical barrier) in 24, and that much higher in 11. Only 10 of the lower ones were converged saddles that lead to the products, and those were at most 0.5 eV lower.", "As a test of the program alone, VASP made r²SCAN+rVV10 single points on the same structures for 1099 steps of smaller fragments without spin. Its barriers differed from our DFT code's by a mean 0.004 eV (0.6% of their mean size), and by at most 0.03."], "outcome": "The top is a saddle that was converged on DFT's forces, with a negative curvature along its mode. DFT relaxations from its two sides gave the structures before and after it. Those could stop at 0.05 eV/Å, so either may be a shelf and no true minimum. It's the highest point of a path of several stages, not all of which DFT followed. The reactants are still whole on both sides of this saddle, so it only changes how they're bound. A further search went on from there towards the products, and its top lies 0.01 eV lower in rev-vdW-DF2.", "top_above_the_reactants_eV": {"rev-vdW-DF2": 0.53, "r²SCAN+rVV10": 0.54, "optB88-vdW": 0.56, "RPBE": 0.32, "range": "0.24 eV, 49% of their mean size (0.03 eV without RPBE)"}, "reaction_energy_eV": {"rev-vdW-DF2": -0.2, "r²SCAN+rVV10": -0.17, "optB88-vdW": -0.19, "RPBE": -0.57, "range": "0.40 eV, 142% of their mean size (0.03 eV without RPBE)", "signs": "agree"}, "rates": {"about": "By transition-state theory, at kT/h over the highest in free energy of the top and the two sides, with no tunnelling, diffusion or count of equivalent paths. Where two fragments meet, a constant is per site, and is to be multiplied by both coverages. The adsorbate's atoms vibrate harmonically on a rigid slab, with imaginary modes and those under 50 cm⁻¹ raised to that, which understates the entropy of what is loosely bound.", "°C": [200, 300, 400], "forward": {"rev-vdW-DF2_zero_point_change_to_the_top_eV": -0.05, "rev-vdW-DF2_prefactor_over_the_top_at_300_°C_per_s": "1.3e+13", "log10_rate_constant_per_s": {"rev-vdW-DF2": [8.0, 8.9, 9.6], "r²SCAN+rVV10": [7.9, 8.8, 9.5], "optB88-vdW": [7.6, 8.6, 9.3], "RPBE": [10.3, 10.8, 11.2], "range": [2.7, 2.2, 1.9], "range_without_RPBE": [0.4, 0.3, 0.3]}}, "backward": {"rev-vdW-DF2_zero_point_change_to_the_top_eV": 0.04, "rev-vdW-DF2_prefactor_over_the_top_at_300_°C_per_s": "2.2e+11", "log10_rate_constant_per_s": {"rev-vdW-DF2": [3.1, 4.5, 5.5], "r²SCAN+rVV10": [3.4, 4.7, 5.7], "optB88-vdW": [2.9, 4.3, 5.3], "RPBE": [1.5, 3.2, 4.3], "range": [1.9, 1.5, 1.4], "range_without_RPBE": [0.5, 0.4, 0.4]}}}, "in_rev-vdW-DF2": {"apart": {"Al(N(CH3)2)3Cl*": "Al to 1 Al; N to 1 Al (×3)", "Al(N(CH3)2)3*": "Al to 3 Al; N to 1 Al (×2)", "Cl*": "Cl to 2 Al"}, "along_the_path": {"before": {"eV_against_the_top_on_the_structures_mesh": -0.03, "parting_Al1–Cl29_Å": 2.23, "bonded": "N to 1 Al (×2); Cl to 1 Al"}, "top": {"eV_against_the_top_on_the_structures_mesh": 0.0, "parting_Al1–Cl29_Å": 2.27, "bonded": "N to 1 Al (×2); Cl to 1 Al"}, "after": {"eV_against_the_top_on_the_structures_mesh": -0.18, "parting_Al1–Cl29_Å": 2.47, "bonded": "Al to 3 Al; N to 1 Al (×2); Cl to 1 Al"}}, "at_the_top": {"bonds_to_the_slab_Å": {"N6–Al(s)": [2.01], "N24–Al(s)": [2.01], "Cl29–Al(s)": [2.42]}, "own_bonds_Å": {"Al1–N6": 2.01, "C2–N6": 1.49, "N6–C7": 1.49, "Al1–N15": 1.82, "C11–N15": 1.45, "N15–C16": 1.45, "Al1–N24": 2.01, "C20–N24": 1.49, "N24–C25": 1.49, "Al1–Cl29": 2.27}, "bader_charge_e": -1.24, "bader_charges_e": {"Al1": 2.33, "C2": 0.26, "N6": -1.5, "C7": 0.26, "C11": 0.36, "N15": -1.39, "C16": 0.36, "C20": 0.26, "N24": -1.5, "C25": 0.26, "Cl29": -0.88}, "work_function_eV": {"clean": 4.24, "with_it": 3.58}, "largest_move_of_a_slab_atom_Å": 0.2, "wavenumbers_cm-1": "18i 51 73 75 85 91 128 142 163 192 197 205 214 216 236 243 250 260 266 274 296 304 312 338 342 349 389 390 478 494 517 522 603 863 865 975 989 989 1061 1065 1066 1073 1073 1082 1124 1131 1132 1150 1187 1187 1256 1368 1368 1396 1398 1400 1408 1412 1418 1426 1428 1431 1434 1438 1440 1447 1447 1457 1474 2825 2834 2840 2851 2853 2853 2898 2901 2945 2946 2957 2958 2976 2994 2994 3000 3016 3017", "structure_Å": "Al1 0.00 0.00 2.74; C2 2.78 -0.74 2.86; H3 2.56 -0.77 3.94; H4 3.84 -0.47 2.72; H5 2.61 -1.74 2.44; N6 1.91 0.28 2.19; C7 2.35 1.58 2.77; H8 1.70 2.40 2.42; H9 2.31 1.53 3.87; H10 3.39 1.80 2.47; C11 0.01 -0.72 5.56; H12 0.01 -1.73 5.11; H13 -0.88 -0.65 6.22; H14 0.90 -0.65 6.21; N15 0.00 0.31 4.54; C16 0.00 1.63 5.14; H17 -0.89 1.79 5.79; H18 -0.01 2.43 4.38; H19 0.89 1.80 5.78; C20 -2.77 -0.75 2.87; H21 -2.55 -0.78 3.95; H22 -2.61 -1.75 2.44; H23 -3.83 -0.48 2.73; N24 -1.91 0.27 2.20; C25 -2.35 1.57 2.78; H26 -3.40 1.79 2.48; H27 -2.31 1.52 3.88; H28 -1.71 2.40 2.42; Cl29 0.00 -2.25 2.42; Al(s) 2.01 0.20 0.18; Al(s) -2.01 0.20 0.19; Al(s) 0.00 -1.99 0.01"}}, "notes": ["Whatever has over nine atoms other than H is in a wider cell than the rest. Each energy is taken against its own cell's clean slab."], "run_times": ["a search for a fragment's poses with the learned potential PET-MAD (155 atoms): 1,170 s on 16 vCPUs (AMD EPYC).", "a search for a step's saddles with the learned potential PET-MAD, 2 runs (155 atoms): 3,722 to 3,877 s each on 16 vCPUs (Intel Xeon).", "rev-vdW-DF2 search for a saddle and its ends in our DFT code, with the learned potential PET-MAD choosing the steps, 3 runs (155 atoms): 1,458 to 3,020 s each on 16 vCPUs (AMD EPYC, Intel Xeon).", "rev-vdW-DF2 relaxation of a slab in our DFT code (126 atoms): 69 s on 16 vCPUs (Intel Xeon).", "rev-vdW-DF2 single point on a slab in our DFT code, with a search for lower electronic states, 3 runs (126 to 155 atoms): 41 to 721 s each on 16 vCPUs (AMD EPYC).", "r²SCAN+rVV10 single point on a slab in our DFT code, with a search for lower electronic states, 2 runs (126 to 155 atoms): 311 to 972 s each on 16 vCPUs (Intel Xeon).", "optB88-vdW single point on a slab in our DFT code, with a search for lower electronic states, 2 runs (126 to 155 atoms): 138 to 259 s each on 16 vCPUs (AMD EPYC, Intel Xeon).", "RPBE single point on a slab in our DFT code, with a search for lower electronic states, 2 runs (126 to 155 atoms): 150 to 196 s each on 16 vCPUs (Intel Xeon).", "searches for saddles and their ends with a learned potential, and not DFT (155 atoms): 29 s on one shared H100.", "rev-vdW-DF2 force constants of an adsorbate by finite differences in our DFT code, 5 runs (155 atoms): 937 to 2,554 s each on 16 vCPUs (AMD EPYC, Intel Xeon)."]}